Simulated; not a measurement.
{"formula": "ScNb4Ru5", "space_group": "P4/mmm", "property": "Mössbauer parameters", "of": {"nucleus": "99Ru"}, "method": {"name": "r²SCAN", "program": "dft", "known_error": "In our tests its isomer shifts missed 11 measured ones by 0.06 mm/s on average, of a range of 1.9."}, "notes": ["The parameters are for atoms at rest. Velocities are for the γ ray of 89.4 keV. The coupling is eQVzz, for the excited level's tabulated quadrupole moment Q of +231 mb (Stone, IAEA, INDC(NDS)-0833, 2021). A site's number counts its element's sites in the structure's order.", "The hyperfine field rests on the calculated magnetic order, leaves out its orbital and dipolar parts, which can be as large, and isn't given as a value. In our tests on two oxides, with parallel spins, it was 0.9 and 2.9 times the measured one.", "The isomer shift is against Ru metal, from the density at the nucleus by a straight line that is fitted to the measured shifts of 11 sites. Four of those are complex ions, which we calculated in salts of our own choice. We haven't compared this nucleus's calculated couplings with measured ones.", "The gradients are those of the magnetic state, whose order, uneven filling of the orbitals or slight distortion can give a site a gradient or an asymmetry that the structure's symmetry forbids."], "caution": "The crystal's structure or ground state is in some doubt; see the notes after the results.", "values": {"sites": {"Ru1": {"isomer_shift_mm_per_s": 0.02, "quadrupole_coupling_mm_per_s": -0.06, "Vzz_1e21_V_per_m2": -0.84, "asymmetry": 0, "Vzz_axis": "along c", "contact_hyperfine_field_T": null}, "Ru2": {"isomer_shift_mm_per_s": -0.02, "quadrupole_coupling_mm_per_s": 0.11, "Vzz_1e21_V_per_m2": 1.39, "asymmetry": 0, "Vzz_axis": "along c", "contact_hyperfine_field_T": null}, "Ru3": {"isomer_shift_mm_per_s": 0.03, "quadrupole_coupling_mm_per_s": -0.18, "Vzz_1e21_V_per_m2": -2.38, "asymmetry": 0, "Vzz_axis": "along c", "contact_hyperfine_field_T": null}}, "mean_isomer_shift_mm_per_s": 0.01}, "structure": {"cell": {"a": 3.172, "c": 15.803}, "sites": [["Sc", "1a", 0, 0, 0], ["Nb", "2g", 0, 0, 0.2007], ["Nb", "2g", 0, 0, 0.4002], ["Ru", "1d", 0.5, 0.5, 0.5], ["Ru", "2h", 0.5, 0.5, 0.1058], ["Ru", "2h", 0.5, 0.5, 0.3031]], "relaxed_in": "r²SCAN", "starting_structure": "a calculated one from the Alexandria database"}, "ground_state": {"method": "r²SCAN", "program": "dft", "energy_above_hull_meV_per_atom": 59, "magnetic_order": "ferromagnetic", "kind_of_order_is_decided_in_this_method": false}, "notes_on_the_results": {"notes": ["At Ru1, a coarser mesh of k-points changes the quadrupole coupling by 0.01 mm/s.", "At Ru1 the calculation gives a contact hyperfine field of +0.8 T, counted as positive along the crystal's net spin moment.", "At Ru2 the calculation gives a contact hyperfine field of −0.8 T, counted as positive along the crystal's net spin moment.", "At Ru3 the calculation gives a contact hyperfine field of −0.1 T, counted as positive along the crystal's net spin moment.", "By Löwdin's projections, Ru1's d orbitals hold 7.31 electrons, and dxy + dx²−y² − (dxz + dyz)/2 − dz² is +0.01, with z along the axis of Vzz; Ru2's d orbitals hold 7.40 electrons, and dxy + dx²−y² − (dxz + dyz)/2 − dz² is −0.02, with z along the axis of Vzz; Ru3's d orbitals hold 7.31 electrons, and dxy + dx²−y² − (dxz + dyz)/2 − dz² is −0.01, with z along the axis of Vzz. These counts move charge from anions to cations, so they compare only between sites with like neighbours, and to about 0.03 electron. A positive imbalance makes Vzz more positive, but uneven p orbitals, which aren't counted, often outweigh it.", "The remaining notes are on the crystal's structure and ground state.", "The magnetic order is undecided, since the lowest states are too close to rank with confidence. DFT often gives a metal weak moments that the real one lacks, so this one's may not be real.", "The ground state leaves out spin–orbit coupling, which is strong on Ru, and can change or remove the moments, and with them the order and any gap."]}, "run_times": {"this_property": ["r²SCAN single point with electric field gradients, 2 runs (10 atoms, spin-polarised): 37 s (1,176 k-points) and 58 s (2,592 k-points) on 16 vCPUs (AMD EPYC).", "r²SCAN single point (10 atoms, 576 k-points, spin-polarised): 34 s on 16 vCPUs (AMD EPYC).", "Together these used 34 vCPU-minutes."]}}